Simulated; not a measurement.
{"formula": "Ti2IrPt", "space_group": "P4/mmm", "property": "relaxed structure and formation energy", "method": {"name": "r²SCAN", "program": "dft", "known_error": "On alloys and other crystals with few anions or none in our tests, it missed measured formation enthalpies by 0.05 eV per atom and volumes by 1.5% on average. Its competing phases and elements may have used any of our builds. Put on one zero, their energies agreed within 0.13 meV per atom in nine of ten, but about one magnetic run in fifty ended in another state."}, "notes": ["A learned potential took the relaxation's first steps, and DFT finished it. No distortion of lower symmetry was looked for, except any that an order of spins or orbitals brings, so the crystal may be unstable against one.", "The values with spin–orbit coupling rest on a further run, with no atom moved and the spins started along c. All the others leave it out.", "The hull is built from a list of measured and predicted phases of these elements, in the same method. Most of those were relaxed by a learned potential and then loosely by DFT, which in a few left the potential's cell as it was.", "In our tests the cohesive energies of 22 transition metals missed by 0.4 eV per atom on average, and a compound carries its elements' errors in proportion.", "The states at the Fermi level are averaged over about 0.1 eV.", "The formation energy is relative to ω-Ti (lower in r²SCAN than its usual form), fcc Ir and fcc Pt.", "r²SCAN can give a metal moments that are too large, or that the real one lacks, and can choose the wrong order."], "values": {"formation_energy_eV_per_atom": -0.947, "energy_above_hull_meV_per_atom": 34, "cohesive_energy_eV_per_atom": 6.49, "band_gap_eV": 0.0, "states_at_fermi_level_per_eV_per_atom": 0.67, "unenhanced_sommerfeld_coefficient_mJ_per_K2_per_mol_of_atoms": 1.59, "density_g_per_cm3": 13.27, "volume_Å3_per_atom": 15.11, "magnetic_order": "antiferromagnetic", "kind_of_order_is_decided_in_this_method": true, "net_moment_μB_per_formula_unit": 0.0, "formation_energy_with_spin_orbit_eV_per_atom": -0.939, "band_gap_with_spin_orbit_eV": 0.0, "states_at_fermi_level_with_spin_orbit_per_eV_per_atom": 0.71, "dimensions_of_bonding": 3, "is_polar": false, "nearest_neighbours_Å": {"Ti–Ir": 2.74, "Ti–Pt": 2.74}, "neighbours": {"Ti": "4 Ir at 2.74 Å, 4 Pt at 2.74 Å and 4 Ti at 2.86 Å [cuboctahedron]", "Ir": "8 Ti at 2.74 Å and 4 Pt at 2.86 Å [cuboctahedron]", "Pt": "8 Ti at 2.74 Å and 4 Ir at 2.86 Å [cuboctahedron]"}, "shortest_distances_of_other_pairs_Å": {"Ir–Ir": 3.69, "Pt–Pt": 3.69}, "lowest_mixture_of_other_formulas": [{"formula": "TiIr", "space_group": "Cmmm", "share_of_atoms": 0.5, "formation_energy_eV_per_atom": -0.957, "structure_is_from": "OQMD"}, {"formula": "TiPt", "space_group": "P2_1/m", "share_of_atoms": 0.5, "formation_energy_eV_per_atom": -1.005, "structure_is_by_analogy": true}], "energy_above_that_mixture_meV_per_atom": 34}, "structure": {"cell": {"a": 4.049, "c": 3.688}, "sites": [["Ti", "2e", 0, 0.5, 0.5], ["Ir", "1a", 0, 0, 0], ["Pt", "1c", 0.5, 0.5, 0]], "relaxed_in": "r²SCAN", "before_relaxation": {"source": "a calculated one from the Alexandria database", "space_group": "P4/mmm", "cell": {"a": 4.06, "c": 3.711}, "sites": [["Ti", "2e", 0, 0.5, 0.5], ["Ir", "1a", 0, 0, 0], ["Pt", "1c", 0.5, 0.5, 0]]}}, "notes_on_the_results": {"notes": ["Another structure of this formula, one built by analogy with a form of Ti₂NiIr, in space group Fm-3m, lies 129 meV per atom above the crystal."]}, "run_times": {"relaxation_and_ground_state": ["The learned potential PET-MAD, first guess at the structure, which DFT may not use (4 atoms): 14 s on 4 vCPUs (AMD EPYC).", "r²SCAN single point, 7 runs: from 3 s (4 atoms, 150 k-points, spin-polarised) to 19 s (8 atoms, 250 k-points, spin-polarised, light settings) on 4 vCPUs, summing to 51 s.", "r²SCAN single point (8 atoms, 1,728 k-points, spin-polarised): 17 s on 16 vCPUs (Intel Xeon).", "r²SCAN relaxation (4 atoms, 588 k-points, spin-polarised, 5 steps): 7 s on 4 vCPUs (AMD EPYC).", "r²SCAN relaxation, 2 runs (4 atoms, spin-polarised, 4 steps): 9 s (3,528 k-points) and 9 s (3,456 k-points) on 16 vCPUs (AMD EPYC).", "r²SCAN single point, 3 runs (spin-polarised, light settings): from 12 s (8 atoms, 294 k-points) to 38 s (8 atoms, 288 k-points) on 4 vCPUs, summing to 65 s.", "r²SCAN single point with band energies (8 atoms, 1,728 k-points, bands at 186 k-points, spin-polarised): 24 s on 16 vCPUs (Intel Xeon).", "r²SCAN single point with density of states (8 atoms, 144 k-points, 1,152-point k-mesh for the density of states, spin-polarised): 45 s on 4 vCPUs (Intel Xeon).", "r²SCAN+SOC single point with density of states (8 atoms, 144 k-points, 1,152-point k-mesh for the density of states): 16 s on 16 vCPUs (AMD EPYC).", "Together these used 32 vCPU-minutes."]}}